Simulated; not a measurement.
{"formula": "Na", "space_group": "Im-3m", "property": "the elastic constants, and the bulk, shear and Young's moduli, in a hybrid", "method": {"name": "small strains in a hybrid, starting from the crystal as relaxed in B3LYP", "program": "dft", "run_in": "B3LYP", "as_run": ["There are no reliable elastic constants in B3LYP. The stiffness against some strain depends too strongly on the k-mesh. With 2,197 k-points on the coarse mesh in place of 1,331, some strain costs next to nothing, or lowers the energy."], "in_general": "The crystal is strained slightly along each independent direction, in the hybrid that relaxed it and its own magnetic order. Each cell's atoms are relaxed on a coarse k-mesh, and r²SCAN's change of stress on a fine one corrects for that, except in a magnetic or correlated insulator, or where a strain nearly closes r²SCAN's gap. The moduli are Hill's means at 0 K. The DFT code relaxes the crystal and each strained cell's atoms, and gives the stresses. Our own scripts combine them and fit the constants.", "caveats": ["Those differ slightly, which adds to the error of any difference between the runs, and can by itself fail a check."]}, "caution": "Some of these results are doubtful; see the notes after them.", "values": {"bulk_modulus_in_GPa": null, "shear_modulus_in_GPa": null, "Young's_modulus_in_GPa": null}, "structure": {"cell": {"a": 4.199}, "sites": [["Na", "2a", 0, 0, 0]], "relaxed_in": "B3LYP", "starting_structure": "a measured one from the Crystallography Open Database"}, "notes_on_the_results": {"notes": ["There are no reliable elastic constants in B3LYP. The stiffness against some strain depends too strongly on the k-mesh. With 2,197 k-points on the coarse mesh in place of 1,331, some strain costs next to nothing, or lowers the energy.", "A linear fit to the stresses all the same gives, in GPa, C₁₁ = 9.5, C₁₂ = 6.7, C₄₄ = 7.1 (atoms relaxed under strains of about 2%). Hill's mean of those gives a bulk modulus of 7.6 GPa and a shear modulus of 3.8 GPa. These numbers may be far off, and don't count as results."]}, "run_times": {"this_calculation": ["r²SCAN relaxation in a fixed cell for the elastic constants (1 atom, 22×22×22 k-mesh, 1 step): 4 s on 4 vCPUs (AMD EPYC).", "r²SCAN relaxation in a fixed cell for the elastic constants, 2 runs (1 atom, 22×22×22 k-mesh, 1 step): 4 to 5 s each on 16 vCPUs (AMD EPYC).", "B3LYP relaxation in a fixed cell for the elastic constants, 2 runs (1 atom, 11×11×11 k-mesh, 1 step): 11 to 12 s each on 16 vCPUs (AMD EPYC).", "r²SCAN single point for the elastic constants, 4 runs (1 atom): from 5 s (11×11×11 k-mesh) to 6 s (13×13×13 k-mesh) on 4 vCPUs (AMD EPYC), summing to 22 s.", "r²SCAN single point for the elastic constants, 2 runs (1 atom, 22×22×22 k-mesh): 8 to 10 s each on 4 vCPUs (AMD EPYC).", "B3LYP single point for the elastic constants, 2 runs (1 atom, 13×13×13 k-mesh): 22 s each on 16 vCPUs (AMD EPYC).", "Together these used 23 vCPU-minutes."]}}